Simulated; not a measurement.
{"subject": "Diffusion of Se along the coincidence interface of Cu(111) with Si-terminated 3C-SiC(111)", "series": ["Solutes and the host's own atoms diffusing along the coincidence interface of Cu(111) with Si-terminated 3C-SiC(111), in which the moving element changes", "Diffusion of Se along interfaces of Cu (fcc), in which the liner or cap changes"], "method": "Plane-wave PAW r²SCAN, at a cutoff of 450 eV, with no spin–orbit coupling, zero-point energy, tunnelling or entropy. The periodic cell has 163 sites and one defect, 9.1 Å from its images. Its size is fixed, as are the atoms at its second interface, 14.4 Å away through the Cu and 10.3 Å on the other side. The perfect crystal's cell has 108 sites, and meshes that are about as dense. A learned potential proposed the defect's forms and the hops between them, some of several atoms at once, from 4.5 Å into the Cu, where heights are negative, to 1.0 Å beyond the interface. The guest wasn't tried on the sites of the SiC or inside that, where it may lie lower. An optimiser of ours then relaxed on r²SCAN's forces the forms that might be lowest, and the forms and saddles of the lowest routes, aiming at 0.03 eV/Å, on 6 k-points and with a Gaussian smearing of 0.25 eV. Those runs had no spin. It passed by those of the host's hops that the potential, corrected by the case's DFT results, put about 0.3 eV or more under their route's top. Hops in which atoms pass from site to site in a ring round the cell were left out. Each relaxed hop was traced from end to end, in steps that move no atom by more than about 1 Å, so a short one may have no points but its ends and its top. No frequencies were calculated. Each energy is a single point on 34 k-points, with a search for lower electronic states, extrapolated from a smearing of 0.15 eV. There the program solves a few k-points and interpolates to the rest, and the search's trials take a coarser mesh. The other methods are such single points on r²SCAN's deciding structures, on 34 k-points, scaled to their own volume of Cu: PBEsol (390 eV, lengths × 0.9964) and RPBE (390 eV, lengths × 1.0269). Lengths, charges and moments are r²SCAN's. A route is a chain of hops that carries Se on without end, at least partly along the named direction, and its migration barrier is its highest point over that defect's lowest form. A guest and its vacancy or extra atom travel together, within about half the cell's width, so routes on which they part are left out. Each activation energy counts from the lowest state in its own cell, so where the interface binds the mover it can have a higher one than the crystal and still carry more. An activation energy adds the cost of forming that defect from the lowest state of Se in the same cell, with the host's atoms taken from or given to the perfect crystal.", "known_errors": "In random cases without a gap, a second search, twice as hard and on another potential, changed the easiest direction's value by 0.03 eV on average (2% of the mean value), and by over 0.1 eV in 4 of 32, and the other direction's by 0.02 eV on average (1% of the mean value), and by over 0.1 eV in 3 of 32. In tests, mostly of metals' grain boundaries, a new search in a cell of about twice the area changed the easiest direction's value by 0.15 eV on average (8% of the mean value), and by over 0.1 eV in 7 of 12, and the other direction's by 0.13 eV on average (6% of the mean value), and by over 0.1 eV in 3 of 11. One ordered boundary or interface at 0 K isn't a real one, which is more disordered and has many routes.", "lab_check": "This sort missed its lab check, of activation energies along wires' interfaces. Differences between liners or caps were off by 0.39 eV, or 128% of their measured size. Real liners and caps are often amorphous, and ours are crystals.", "clean_interface": {"method": "r²SCAN", "surface_cells_of_wire_and_partner": [13, 9], "angle_between_their_shortest_lattice_vectors_deg": 13.9, "wire_strain_percent": 0, "partner_principal_strains_percent": [-1.4, -1.4], "wire_thickness_A": 14.4, "partner_thickness_A": 10.3, "wire_atoms_in_a_full_layer": 13, "wire_atoms_added_at_the_interface": 0, "wires_outer_layers": [{"atoms": 13, "spacing_from_the_partners_first_layer_A": 2.2}], "pairs_across_the_interface": {"Cu-C": {"shortest_A": 2.81}, "Cu-Si": {"shortest_A": 2.33, "within_2.92_A": {"pairs_per_nm2": 26.4, "mean_A": 2.55}}}, "work_of_separation_J_m2": 3.3, "work_of_parting_one_layer_within_the_wire_J_m2": 2.95, "found_by": "learned potentials' searches over translations and the number of the wire's atoms, with the lowest forms relaxed in r²SCAN. The orientation and termination were chosen, and the interface was kept sharp."}, "doubts": ["Some of these results are doubtful; see the notes after them."], "in_the_perfect_crystal": [{"defect": "Se on a site", "searched": {"PET-MAD": {"starts": 5, "forms": 1}, "r²SCAN": {"forms": 1}}, "forms": [{"form": "A", "Se": {"neighbours_A": {"Cu": [2.59, 2.59, 2.59, 2.59, 2.59, 2.59, 2.59, 2.59, 2.59, 2.6, 2.6, 2.6]}, "next_atom_beyond_those_A": 3.6, "Voronoi_volume_A3": 12.3, "from_the_nearest_Cu_site_A": 0.0, "Bader_charge_e": -0.54}, "over_the_lowest_form_eV": {"r²SCAN": 0.0}}], "lowest_form_over_the_lowest_state_of_Se_here_eV": {"r²SCAN": 0.0, "PBEsol": 0.0, "RPBE": 0.0}}, {"defect": "Se in place of Cu, with one Cu vacancy", "searched": {"PET-MAD": {"starts": 20, "forms": 5, "paths": 9}, "r²SCAN": {"forms": 1, "paths": 2, "further_tops_looked_at": 1}}, "forms": [{"form": "A", "Se": {"neighbours_A": {"Cu": [2.5, 2.5, 2.51, 2.51, 2.58, 2.6, 2.68, 2.68, 2.69, 2.69, 2.73]}, "next_atom_beyond_those_A": 3.45, "Voronoi_volume_A3": 13.5, "from_the_nearest_Cu_site_A": 0.19, "Bader_charge_e": -0.53}, "emptiest_Cu_site_before_it_was_emptied": {"neighbours_A": {"Cu": [2.53, 2.53, 2.53, 2.53, 2.53, 2.53, 2.53, 2.53, 2.53, 2.53, 2.53, 2.53]}, "next_atom_beyond_those_A": 3.58, "Voronoi_volume_A3": 11.4}, "nearest_atom_to_that_site_now_A": 2.33, "Se_to_that_A": 2.33, "over_the_lowest_form_eV": {"r²SCAN": 0.0}}], "lowest_form_over_the_lowest_state_of_Se_here_eV": {"r²SCAN": 0.7, "PBEsol": 0.83, "RPBE": 0.63}, "main_hops": [{"hop": 1, "between_forms": ["A", "A"], "atoms_that_move_A": [["Se", 2.14]], "Se_at_the_top": {"neighbours_A": {"Cu": [2.36, 2.36, 2.36, 2.36, 2.79, 2.79, 2.8, 2.81]}, "next_atom_beyond_those_A": 3.35, "Voronoi_volume_A3": 15.1, "Bader_charge_e": -0.49}, "top_over_its_two_ends_eV": {"r²SCAN": [0.35, 0.35]}, "top_over_the_lowest_form_eV": {"r²SCAN": 0.35}}, {"hop": 2, "between_forms": ["A", "A"], "atoms_that_move_A": [["Cu", 2.59]], "Cu_at_the_top": {"neighbours_A": {"Cu": [2.29, 2.36, 2.37, 2.65, 2.65, 2.87, 2.88], "Se": [2.34]}, "next_atom_beyond_those_A": 3.24, "Voronoi_volume_A3": 14.6, "Bader_charge_e": 0.15}, "top_over_its_two_ends_eV": {"r²SCAN": [0.88, 0.88]}, "top_over_the_lowest_form_eV": {"r²SCAN": 0.88}}], "lowest_route_in_any_direction": {"hops_in_a_repeat": 4, "repeat_A": 2.53, "highest_hop": 2, "migration_barrier_eV": {"r²SCAN": 0.88, "PBEsol": 0.9, "RPBE": 0.76}}}, {"defect": "Se as an interstitial, or on a site beside an interstitial Cu atom", "not_calculated": "The learned potential put this defect's forms, and any routes that it found, over 1 eV above another's."}], "at_the_interface": [{"defect": "Se on a site", "searched": {"PET-MAD": {"starts": 26, "forms": 10}, "r²SCAN": {"forms": 1}}, "forms": [{"form": "A", "Se": {"height_A": -1.03, "neighbours_A": {"Si": [2.35], "Cu": [2.57, 2.58, 2.58, 2.61, 2.61, 2.61, 2.71, 2.71, 2.71]}, "next_atom_beyond_those_A": 3.32, "Voronoi_volume_A3": 13.6, "from_the_nearest_Cu_site_A": 0.2, "Bader_charge_e": -0.84}, "over_the_lowest_form_eV": {"r²SCAN": 0.0}}], "lowest_form_over_the_lowest_state_of_Se_here_eV": {"r²SCAN": 0.0, "PBEsol": 0.0, "RPBE": 0.0}}, {"defect": "Se in place of Cu, with one Cu vacancy", "searched": {"PET-MAD": {"starts": 240, "forms": 214, "paths": 558}, "r²SCAN": {"forms": 39, "paths": 29, "further_tops_looked_at": 23}}, "forms": [{"form": "A", "Se": {"height_A": -1.11, "neighbours_A": {"Si": [2.39], "Cu": [2.5, 2.53, 2.57, 2.63, 2.64, 2.65, 2.66, 2.68]}, "next_atom_beyond_those_A": 3.33, "Voronoi_volume_A3": 14.3, "from_the_nearest_Cu_site_A": 0.15, "Bader_charge_e": -0.83}, "emptiest_Cu_site_before_it_was_emptied": {"height_A": -3.24, "neighbours_A": {"Cu": [2.49, 2.49, 2.51, 2.51, 2.52, 2.52, 2.52, 2.52, 2.54, 2.54, 2.55, 2.57]}, "next_atom_beyond_those_A": 3.52, "Voronoi_volume_A3": 11.4}, "nearest_atom_to_that_site_now_A": 2.44, "Se_to_that_A": 2.54, "over_the_lowest_form_eV": {"r²SCAN": 0.0}}, {"form": "B", "Se": {"height_A": -1.07, "neighbours_A": {"Si": [2.36], "Cu": [2.55, 2.58, 2.59, 2.59, 2.62, 2.66, 2.68, 2.7]}, "next_atom_beyond_those_A": 3.32, "Voronoi_volume_A3": 14.8, "from_the_nearest_Cu_site_A": 0.17, "Bader_charge_e": -0.85}, "emptiest_Cu_site_before_it_was_emptied": {"height_A": -1.16, "neighbours_A": {"Si": [2.39], "Cu": [2.47, 2.49, 2.52, 2.52, 2.53, 2.54, 2.54, 2.55, 2.57]}, "next_atom_beyond_those_A": 3.22, "Voronoi_volume_A3": 12.3}, "nearest_atom_to_that_site_now_A": 2.27, "Se_to_that_A": 2.53, "over_the_lowest_form_eV": {"r²SCAN": 0.01}}, {"form": "C", "Se": {"height_A": -1.09, "neighbours_A": {"Si": [2.37], "Cu": [2.44, 2.47, 2.52, 2.66, 2.69, 2.84, 2.89, 2.92]}, "next_atom_beyond_those_A": 3.29, "Voronoi_volume_A3": 15.6, "from_the_nearest_Cu_site_A": 0.5, "Bader_charge_e": -0.82}, "emptiest_Cu_site_before_it_was_emptied": {"height_A": -1.0, "neighbours_A": {"Cu": [2.47, 2.52, 2.52, 2.54, 2.56, 2.58, 2.6, 2.62, 2.62], "Si": [2.57, 2.69, 3.07], "C": [2.81]}, "next_atom_beyond_those_A": 3.63, "Voronoi_volume_A3": 12.4}, "nearest_atom_to_that_site_now_A": 1.97, "Se_to_that_A": 1.97, "over_the_lowest_form_eV": {"r²SCAN": 0.05}}, {"form": "D", "Se": {"height_A": -1.09, "neighbours_A": {"Si": [2.38], "Cu": [2.45, 2.45, 2.53, 2.67, 2.7, 2.82, 2.88, 2.89]}, "next_atom_beyond_those_A": 3.25, "Voronoi_volume_A3": 15.6, "from_the_nearest_Cu_site_A": 0.52, "Bader_charge_e": -0.82}, "emptiest_Cu_site_before_it_was_emptied": {"height_A": -1.07, "neighbours_A": {"Cu": [2.47, 2.51, 2.51, 2.54, 2.55, 2.56, 2.57, 2.57, 2.58], "Si": [2.6, 2.74]}, "next_atom_beyond_those_A": 3.11, "Voronoi_volume_A3": 12.4}, "nearest_atom_to_that_site_now_A": 1.96, "Se_to_that_A": 1.96, "over_the_lowest_form_eV": {"r²SCAN": 0.08}}, {"form": "E", "Se": {"height_A": -1.02, "neighbours_A": {"Si": [2.37], "Cu": [2.4, 2.42, 2.54, 2.59, 2.59]}, "next_atom_beyond_those_A": 2.87, "Voronoi_volume_A3": 14.0, "from_the_nearest_Cu_site_A": 0.93, "Bader_charge_e": -0.81}, "emptiest_Cu_site_before_it_was_emptied": {"height_A": -1.0, "neighbours_A": {"Cu": [2.47, 2.52, 2.52, 2.54, 2.56, 2.58, 2.6, 2.62, 2.62], "Si": [2.57, 2.69, 3.07], "C": [2.81]}, "next_atom_beyond_those_A": 3.63, "Voronoi_volume_A3": 12.4}, "nearest_atom_to_that_site_now_A": 1.77, "Se_to_that_A": 4.31, "host_atoms_well_off_their_sites": 1, "over_the_lowest_form_eV": {"r²SCAN": 1.11}}], "main_hops": [{"hop": 1, "between_forms": ["one that isn't listed", "one that isn't listed"], "atoms_that_move_A": [["Cu", 2.57]], "Cu_at_the_top": {"height_A": -3.34, "neighbours_A": {"Cu": [2.3, 2.32, 2.36, 2.36, 2.55, 2.71, 2.85]}, "next_atom_beyond_those_A": 3.0, "Voronoi_volume_A3": 14.5, "Bader_charge_e": 0.05}, "top_over_the_lowest_form_eV": {"r²SCAN": 1.45}}, {"hop": 2, "between_forms": ["D", "E"], "atoms_that_move_A": [["Cu", 2.88], ["Se", 2.78]], "Se_at_the_top": {"height_A": -1.24, "neighbours_A": {"Cu": [2.49, 2.5, 2.52, 2.52, 2.57, 2.59, 2.61, 2.7, 2.78], "Si": [2.87, 2.95]}, "next_atom_beyond_those_A": 3.25, "Voronoi_volume_A3": 13.6, "Bader_charge_e": -0.53}, "top_over_its_two_ends_eV": {"r²SCAN": [1.45, 0.43]}, "top_over_the_lowest_form_eV": {"r²SCAN": 1.53}}], "lowest_route_along_[-101]": {"hops_in_a_repeat": 21, "repeat_A": {"[-101]": 8.85, "[1-21]": 2.19}, "highest_hop": 2, "migration_barrier_eV": {"r²SCAN": 1.53, "PBEsol": 1.28, "RPBE": 1.27}}, "lowest_route_along_[1-21]": {"hops_in_a_repeat": 21, "repeat_A": {"[-101]": 8.85, "[1-21]": 2.19}, "highest_hop": 2, "migration_barrier_eV": {"r²SCAN": 1.53, "PBEsol": 1.28, "RPBE": 1.27}}}, {"defect": "Se as an interstitial, or on a site beside an interstitial Cu atom", "not_calculated": "The learned potential put this defect's forms, and any routes that it found, over 1 eV above another's."}], "result": {"in the perfect crystal": {"carried_in_r²SCAN_by": "Se in place of Cu, with one Cu vacancy", "activation_energy_eV": {"r²SCAN": 1.58, "PBEsol": 1.74, "RPBE": 1.39}}, "along [-101]": {"carried_in_r²SCAN_by": "Se in place of Cu, with one Cu vacancy", "activation_energy_eV": {"r²SCAN": 2.22, "PBEsol": 2.08, "RPBE": 1.92}}, "along [1-21]": {"carried_in_r²SCAN_by": "Se in place of Cu, with one Cu vacancy", "activation_energy_eV": {"r²SCAN": 2.22, "PBEsol": 2.08, "RPBE": 1.92}}, "segregation_energy_eV_negative_if_bound": {"r²SCAN": -1.18, "PBEsol": -0.96, "RPBE": -1.06}, "easiest_top_over_the_lowest_state_in_the_perfect_crystal_eV": {"r²SCAN": 1.04, "PBEsol": 1.12, "RPBE": 0.87}, "easiest_direction_less_the_perfect_crystal_eV": {"r²SCAN": 0.64, "PBEsol": 0.35, "RPBE": 0.54}, "agreement": "The methods agree on the sign. In r²SCAN, PBEsol and RPBE the activation energy is higher along the interface. They span 0.29 eV, or 45% of the largest.", "with_the_segregation_energy_counted": {"about": "That difference plus the segregation energy is the change in the activation energy of the flux of Se, while it's dilute and in equilibrium with the perfect crystal. A strongly bound one soon fills its sites, and then gains less.", "easiest_direction_less_the_perfect_crystal_eV": {"r²SCAN": -0.54, "PBEsol": -0.62, "RPBE": -0.52}, "agreement": "The methods agree on the sign. In r²SCAN, PBEsol and RPBE that flux has a lower activation energy along the interface. They span 0.10 eV, or 16% of the largest."}, "log10_rates": {"about": "The common logarithm of (kT/h) exp(−E/kT), per second, with that activation energy as E. The prefactor is assumed, and entropies and correlation are left out, so it may be off by a few powers of ten.", "at_100_C": {"easiest direction": {"r²SCAN": -17.1, "PBEsol": -15.2, "RPBE": -13.0, "spread": 4.1}, "perfect crystal": {"r²SCAN": -8.4, "PBEsol": -10.6, "RPBE": -5.9, "spread": 4.7}}, "at_400_C": {"easiest direction": {"r²SCAN": -3.5, "PBEsol": -2.4, "RPBE": -1.2, "spread": 2.3}, "perfect crystal": {"r²SCAN": 1.3, "PBEsol": 0.1, "RPBE": 2.7, "spread": 2.6}}}}, "structures": {"of": "Se in place of Cu, with one Cu vacancy, at the interface, relaxed in r²SCAN", "cell_A": [[8.8487, 2.1895, 0.0], [-6.3205, 6.5684, 0.0], [0.0, 0.0, 24.6907]], "interface_at_z_A": 12.35, "symbols": "Si Si Si Si Si Si Si Si Si C C C C C C C C C Cu Cu Cu Cu Cu Cu Cu Cu Cu Cu Cu Cu Cu Si Si Si Si Si Si Si Si Si C C C C C C C C C Si Si Si Si Si Si Si Si Si C C C C C C C C C Si Si Si Si Si Si Si Si Si C C C C C C C C C Cu Cu Cu Cu Cu Cu Cu Cu Cu Cu Cu Cu Cu Cu Cu Cu Cu Cu Cu Cu Cu Cu Cu Cu Cu Cu Cu Cu Cu Cu Cu Cu Cu Cu Cu Cu Cu Cu Cu Cu Cu Cu Cu Cu Cu Cu Cu Cu Cu Cu Cu Cu Cu Cu Cu Cu Cu Cu Cu Cu Cu Cu Cu Cu Cu Cu Cu Cu Cu Cu Cu Cu Cu Cu Cu Cu Se", "lowest_form_A": [[-2.1, 2.19, 21.06], [-6.31, 6.56, 21.04], [0.85, 2.91, 21.06], [-4.21, 4.38, 21.06], [-3.35, 7.3, 21.06], [3.8, 3.65, 21.06], [-1.25, 5.11, 21.08], [5.92, 1.46, 21.06], [1.69, 5.83, 21.06], [-0.83, 3.4, 21.69], [1.28, 1.2, 21.67], [2.11, 4.13, 21.62], [-2.94, 5.59, 21.69], [4.23, 1.94, 21.62], [5.06, 4.87, 21.62], [0.01, 6.33, 21.69], [7.19, 2.69, 21.67], [2.94, 7.06, 21.67], [5.03, 4.46, 23.58], [3.69, 6.58, 23.55], [-6.31, 6.56, 23.5], [-1.25, 2.24, 23.5], [-2.57, 4.43, 23.49], [-3.74, 6.54, 23.5], [1.32, 2.08, 23.55], [-0.01, 4.31, 23.49], [-1.18, 6.58, 23.49], [3.9, 2.17, 23.58], [2.48, 4.3, 23.58], [1.23, 6.54, 23.5], [6.4, 2.28, 23.55], [2.96, 0.72, 13.44], [-1.25, 5.1, 13.42], [-0.43, 8.0, 13.43], [0.84, 2.94, 13.43], [1.7, 5.82, 13.44], [-6.31, 6.56, 13.62], [3.8, 3.64, 13.45], [-4.17, 4.37, 13.44], [6.75, 4.37, 13.44], [4.22, 1.94, 14.11], [0.02, 6.31, 14.1], [7.16, 2.66, 14.11], [2.12, 4.13, 14.11], [2.98, 7.04, 14.11], [1.28, 1.22, 14.11], [5.07, 4.85, 14.11], [-2.93, 5.6, 14.12], [-0.84, 3.4, 14.12], [-2.93, 5.59, 16.01], [-0.84, 3.4, 16.0], [0.01, 6.32, 16.0], [1.28, 1.22, 16.01], [2.12, 4.13, 16.01], [2.97, 7.04, 16.01], [4.22, 1.94, 16.01], [5.07, 4.86, 16.01], [7.17, 2.67, 16.01], [-1.67, 6.8, 16.64], [0.43, 4.61, 16.64], [1.28, 7.53, 16.62], [2.54, 2.43, 16.63], [3.38, 5.34, 16.63], [-4.62, 6.08, 16.63], [5.49, 3.16, 16.63], [-2.52, 3.89, 16.64], [-0.41, 1.7, 16.63], [-2.52, 3.89, 18.54], [-0.41, 1.7, 18.52], [0.43, 4.61, 18.54], [-4.62, 6.08, 18.52], [2.54, 2.43, 18.53], [3.38, 5.35, 18.53], [-1.67, 6.81, 18.54], [5.49, 3.16, 18.53], [1.27, 7.54, 18.52], [-1.25, 5.1, 19.17], [0.85, 2.91, 19.15], [1.69, 5.84, 19.15], [-3.36, 7.29, 19.15], [3.8, 3.64, 19.14], [-4.21, 4.38, 19.15], [-0.4, 8.02, 19.15], [-2.09, 2.19, 19.15], [-6.31, 6.56, 19.14], [6.32, 3.67, 0.91], [5.04, 5.87, 0.9], [-5.05, 5.86, 0.9], [-0.01, 1.46, 0.9], [-1.28, 3.66, 0.87], [-2.51, 5.86, 0.88], [2.55, 1.47, 0.91], [1.25, 3.62, 0.9], [0.02, 5.82, 0.88], [5.1, 1.46, 0.9], [3.8, 3.65, 0.92], [2.53, 5.82, 0.91], [1.28, 8.02, 0.9], [7.59, 2.92, 2.96], [-2.53, 2.93, 2.95], [-3.79, 5.13, 2.96], [1.27, 0.74, 2.97], [-0.01, 2.92, 2.95], [-1.26, 5.12, 2.94], [-2.52, 7.31, 2.96], [2.53, 2.93, 2.97], [1.27, 5.11, 2.96], [0.02, 7.3, 2.96], [5.07, 2.92, 2.97], [3.8, 5.12, 2.98], [2.54, 7.3, 2.97], [-2.53, 4.4, 5.01], [-3.79, 6.58, 5.02], [1.26, 2.2, 5.02], [-0.0, 4.38, 5.01], [-1.26, 6.58, 5.01], [3.8, 2.2, 5.02], [2.53, 4.39, 5.02], [1.27, 6.57, 5.03], [6.33, 2.19, 5.02], [5.06, 4.39, 5.02], [3.79, 6.58, 5.04], [-6.32, 6.58, 5.03], [-1.26, 2.2, 5.01], [-1.28, 3.67, 7.07], [-2.52, 5.86, 7.07], [2.54, 1.48, 7.08], [1.27, 3.67, 7.07], [0.01, 5.84, 7.08], [5.07, 1.48, 7.07], [3.8, 3.67, 7.08], [2.53, 5.87, 7.12], [1.29, 8.03, 7.09], [6.32, 3.66, 7.07], [5.04, 5.86, 7.08], [-5.07, 5.85, 7.1], [-0.0, 1.47, 7.07], [-0.03, 2.94, 9.1], [-1.25, 5.13, 9.15], [-2.51, 7.34, 9.14], [2.54, 2.95, 9.14], [1.28, 5.11, 9.13], [0.01, 7.28, 9.1], [5.05, 2.94, 9.14], [3.78, 5.14, 9.14], [7.55, 2.92, 9.08], [-2.56, 2.95, 9.14], [-3.76, 5.14, 9.11], [1.28, 0.78, 9.08], [1.24, 2.31, 11.17], [-0.02, 4.39, 11.25], [-1.24, 6.56, 11.26], [3.77, 2.22, 11.32], [2.56, 4.42, 11.31], [1.31, 6.51, 11.15], [6.24, 2.12, 11.17], [5.06, 4.36, 11.32], [3.92, 6.54, 11.18], [-1.34, 2.2, 11.17], [-2.51, 4.42, 11.26], [-3.74, 6.65, 11.16], [-6.3, 6.48, 11.23]], "top_of_the_easiest_route_A": [[-2.1, 2.19, 21.06], [-6.31, 6.56, 21.04], [0.85, 2.91, 21.06], [-4.21, 4.38, 21.06], [-3.35, 7.3, 21.06], [3.8, 3.65, 21.06], [-1.25, 5.11, 21.08], [5.92, 1.46, 21.06], [1.69, 5.83, 21.06], [-0.83, 3.4, 21.69], [1.28, 1.2, 21.67], [2.11, 4.13, 21.62], [-2.94, 5.59, 21.69], [4.23, 1.94, 21.62], [5.06, 4.87, 21.62], [0.01, 6.33, 21.69], [7.19, 2.69, 21.67], [2.94, 7.06, 21.67], [5.03, 4.46, 23.58], [3.69, 6.58, 23.55], [-6.31, 6.56, 23.5], [-1.25, 2.24, 23.5], [-2.57, 4.43, 23.49], [-3.74, 6.54, 23.5], [1.32, 2.08, 23.55], [-0.01, 4.31, 23.49], [-1.18, 6.58, 23.49], [3.9, 2.17, 23.58], [2.48, 4.3, 23.58], [1.23, 6.54, 23.5], [6.4, 2.28, 23.55], [2.94, 0.72, 13.42], [-1.3, 5.11, 13.52], [-0.44, 8.0, 13.41], [0.87, 2.89, 13.53], [1.72, 5.87, 13.48], [-6.32, 6.56, 13.46], [3.81, 3.67, 13.41], [-4.18, 4.37, 13.47], [6.74, 4.34, 13.44], [4.2, 1.95, 14.05], [0.0, 6.3, 14.1], [7.16, 2.64, 14.1], [2.11, 4.15, 14.09], [2.98, 7.06, 14.14], [1.27, 1.19, 14.15], [5.07, 4.86, 14.13], [-2.96, 5.6, 14.16], [-0.84, 3.39, 14.09], [-2.95, 5.59, 16.04], [-0.84, 3.39, 16.01], [0.0, 6.31, 16.0], [1.27, 1.2, 16.03], [2.11, 4.14, 16.01], [2.96, 7.05, 16.02], [4.21, 1.94, 15.97], [5.07, 4.86, 16.01], [7.16, 2.66, 16.0], [-1.68, 6.81, 16.63], [0.42, 4.61, 16.63], [1.27, 7.53, 16.63], [2.53, 2.43, 16.63], [3.38, 5.34, 16.64], [-4.63, 6.08, 16.66], [5.48, 3.15, 16.62], [-2.52, 3.89, 16.64], [-0.42, 1.69, 16.63], [-2.52, 3.89, 18.54], [-0.42, 1.7, 18.52], [0.43, 4.61, 18.53], [-4.63, 6.08, 18.54], [2.54, 2.43, 18.53], [3.38, 5.34, 18.53], [-1.68, 6.81, 18.53], [5.48, 3.16, 18.53], [1.27, 7.53, 18.52], [-1.26, 5.11, 19.17], [0.85, 2.91, 19.15], [1.69, 5.84, 19.15], [-3.36, 7.29, 19.15], [3.8, 3.64, 19.14], [-4.21, 4.38, 19.16], [-0.41, 8.02, 19.15], [-2.1, 2.18, 19.15], [-6.32, 6.56, 19.15], [6.33, 3.67, 0.91], [5.06, 5.87, 0.9], [-5.04, 5.86, 0.9], [-0.0, 1.46, 0.9], [-1.27, 3.66, 0.88], [-2.5, 5.86, 0.87], [2.56, 1.46, 0.91], [1.26, 3.62, 0.9], [0.02, 5.82, 0.87], [5.11, 1.46, 0.9], [3.81, 3.65, 0.92], [2.54, 5.82, 0.91], [1.29, 8.02, 0.9], [7.61, 2.92, 2.96], [-2.51, 2.93, 2.96], [-3.76, 5.13, 2.96], [1.29, 0.74, 2.96], [0.01, 2.92, 2.95], [-1.24, 5.12, 2.94], [-2.49, 7.31, 2.96], [2.55, 2.92, 2.97], [1.29, 5.11, 2.95], [0.04, 7.3, 2.96], [5.09, 2.93, 2.98], [3.82, 5.12, 2.97], [2.56, 7.3, 2.96], [-2.5, 4.4, 5.01], [-3.75, 6.58, 5.01], [1.29, 2.19, 5.01], [0.03, 4.38, 5.01], [-1.22, 6.58, 5.02], [3.83, 2.2, 5.03], [2.56, 4.38, 5.02], [1.3, 6.57, 5.01], [6.36, 2.2, 5.03], [5.09, 4.39, 5.03], [3.83, 6.58, 5.01], [-6.29, 6.58, 5.01], [-1.24, 2.2, 5.01], [-1.23, 3.67, 7.08], [-2.48, 5.86, 7.07], [2.58, 1.48, 7.07], [1.31, 3.65, 7.06], [0.05, 5.84, 7.08], [5.11, 1.48, 7.1], [3.84, 3.66, 7.11], [2.58, 5.84, 7.07], [1.31, 8.02, 7.06], [6.35, 3.67, 7.09], [5.1, 5.87, 7.08], [-5.01, 5.86, 7.06], [0.03, 1.47, 7.05], [0.04, 2.89, 9.07], [-1.25, 5.18, 9.12], [-2.46, 7.35, 9.14], [2.61, 2.92, 9.18], [1.37, 5.11, 9.1], [0.07, 7.32, 9.15], [5.11, 2.94, 9.21], [3.86, 5.12, 9.16], [2.6, 7.31, 9.11], [7.62, 2.92, 9.1], [-2.52, 2.96, 9.15], [-3.74, 5.16, 9.14], [1.32, 0.76, 9.1], [-1.29, 6.78, 11.3], [1.33, 2.22, 11.24], [2.78, 4.34, 11.28], [1.41, 6.56, 11.21], [6.41, 2.17, 11.22], [5.17, 4.39, 11.37], [3.9, 6.6, 11.22], [-6.23, 6.59, 11.14], [-1.27, 2.13, 11.18], [-2.5, 4.51, 11.31], [-3.72, 6.7, 11.18], [0.08, 4.37, 11.11]]}, "notes_on_the_results": {"doubts": ["For Se in place of Cu, with one Cu vacancy, at the interface: in this narrow cell it can travel through its periodic image, by a closed row of displaced atoms or by leaving a part of itself behind, which is no lone defect's route. Such forms, and the hops whose proposed paths do so, were set aside. "]}, "run_times": ["search for forms and paths on the learned potential PET-MAD, 28 runs (107 to 163 atoms): 2 to 1,559 s each on 8 vCPUs (AMD EPYC, AMD EPYC 9755, Intel Xeon).", "search for forms and paths on the learned potential PET-MAD, 4 runs (162 to 164 atoms): 46 to 8,453 s each on 16 vCPUs (AMD EPYC, AMD EPYC 9755, Intel Xeon).", "force constants on the learned potential PET-MAD, from which DFT's optimiser starts, 25 runs (162 to 163 atoms): 62 to 436 s each on 8 vCPUs (AMD EPYC, AMD EPYC 9755, Intel Xeon).", "r²SCAN relaxations of forms, paths and saddles in the DFT code, 34 runs (162 to 163 atoms): 10 to 116 s each on one H100.", "r²SCAN single point, with a search for lower electronic states, in the DFT code, 12 runs (107 to 163 atoms): 37 to 55 s each on one H100.", "PBEsol stresses of the perfect crystal, for its lattice, in the DFT code (1 atoms): 4 s on 16 vCPUs (AMD EPYC).", "PBEsol single point, with a search for lower electronic states, in the DFT code, 4 runs (162 to 163 atoms): 26 to 33 s each on one H100.", "RPBE stresses of the perfect crystal, for its lattice, in the DFT code (1 atoms): 5 s on 16 vCPUs (AMD EPYC).", "RPBE single point, with a search for lower electronic states, in the DFT code, 4 runs (162 to 163 atoms): 27 to 49 s each on one H100.", "r²SCAN relaxations of forms, paths and saddles in the DFT code, 5 runs (107 to 162 atoms): 208 to 2,361 s each on 8 vCPUs (AMD EPYC 9755).", "r²SCAN single point, with a search for lower electronic states, in the DFT code (163 atoms): 45 s on one H200.", "PBEsol single point, with a search for lower electronic states, in the DFT code (163 atoms): 28 s on one H200.", "RPBE single point, with a search for lower electronic states, in the DFT code (163 atoms): 33 s on one H200.", "PBEsol single point, with a search for lower electronic states, in the DFT code, 4 runs (107 to 108 atoms): 364 to 791 s each on 8 vCPUs (AMD EPYC, AMD EPYC 9755).", "RPBE single point, with a search for lower electronic states, in the DFT code, 4 runs (107 to 108 atoms): 389 to 902 s each on 8 vCPUs (AMD EPYC, AMD EPYC 9755).", "r²SCAN single point, with a search for lower electronic states, in the DFT code (108 atoms): 371 s on 16 vCPUs (AMD EPYC)."]}